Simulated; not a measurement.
{"series": "Ru(CH2CHCHCH2)(CO)3* → Ru(CO)3* + CH2CHCHCH2* on Ru(0001)", "what_changes": "the layer that covers the face", "about": "These values are gathered from the members' own records, and the series may have further members that aren't given here. A pair of members is compared in the methods that have both. The methods disagree on it if two put it in opposite orders, each by more than any stated margin, and it's otherwise too close to tell if one is within that margin. Signs are counted likewise. A percentage is null where the mean size is within the margin. Agreement between methods doesn't show that they're right.", "quantities": [{"quantity": "the top above the free molecule, in eV", "methods_and_checks": ["Plane-wave PAW DFT. rev-vdW-DF2 made the structures and vibrations, from starts that learned potentials proposed, and r²SCAN+rVV10, optB88-vdW and RPBE are single points on those structures. optB88-vdW is close kin to rev-vdW-DF2, so their agreement shows little. RPBE has no dispersion, so it binds large fragments too weakly, to the slab and to each other. A star marks what is adsorbed. Energies are electronic, with no zero-point energy unless they say so. PET-MAD ran with D3 dispersion. A covered cell keeps its whole layer, and no barrier to getting through that is counted. Against 15 barriers of small molecules on Ru, Rh, Ir and NiAl, derived from measurements (three are those of functionals that match molecular beams, one of them RPBE), the mean absolute error was 0.41 eV (46% of the mean size) in rev-vdW-DF2, 0.50 (55%) in r²SCAN+rVV10, 0.35 (39%) in optB88-vdW and 0.16 (18%) in RPBE. On average rev-vdW-DF2 put the 7 from the gas 0.56 eV (77%) too low, the 5 splittings on the surface 0.29 eV (31%) too low and the 3 recombinations 0.28 eV (22%) too high. In rev-vdW-DF2, 29 differences between them of over 0.2 eV (0.87 on average) were 58% off, and 86% had the right sign. So rev-vdW-DF2 missed our pass mark (0.2 eV and 25%, with differences under 50% off and 85% right in sign). RPBE met it. Trends between faces are barely tested. No measured case had a halogen, a precursor or a large ligand, or was on Mo or a silicide. That check is of clean faces. Among spectators only two values were checked, water's binding among O on Ru and CO's barrier to burning among O on Rh (with 0.44 of a layer, against the measured 0.5), and the mean absolute error was 0.18 eV (20% of the mean size) in rev-vdW-DF2, 0.33 (37%) in r²SCAN+rVV10, 0.18 (21%) in optB88-vdW and 0.27 (30%) in RPBE. These are too few for a pass."], "members": [{"member": "none", "rev-vdW-DF2": -3.91, "r²SCAN+rVV10": -4.51, "optB88-vdW": -3.73, "RPBE": -1.31}, {"member": "CH2CHCHCH2*, 3 in the cell, or 1.9 a nm²", "note": "Its own record lists doubts.", "rev-vdW-DF2": -2.99, "r²SCAN+rVV10": -3.56, "optB88-vdW": -2.92, "RPBE": -0.04}, {"member": "CO*, 12 in the cell, or 7.5 a nm²", "note": "Its own record lists doubts.", "rev-vdW-DF2": -1.72, "r²SCAN+rVV10": -2.37, "optB88-vdW": -1.45, "RPBE": 2.63}, {"member": "NH*, 12 in the cell, or 7.5 a nm²", "note": "On the lowest proposed path DFT found no saddle, and its products relaxed straight back to the reactants. The path may rise further, so the barrier is a lower bound for it. Its own record lists doubts. ", "rev-vdW-DF2": -1.68, "r²SCAN+rVV10": -2.1, "optB88-vdW": -1.69, "RPBE": 0.63}, {"member": "H*, 16 in the cell, or 10.1 a nm²", "note": "In DFT a rough band between a minimum of the reactants and one of the products showed no saddle above both, so the top is the highest minimum on it. Its own record lists doubts.", "rev-vdW-DF2": -2.59, "r²SCAN+rVV10": -3.05, "optB88-vdW": -2.5, "RPBE": -0.16}, {"member": "O*, 16 in the cell, or 10.1 a nm²", "note": "On the lowest proposed path DFT couldn't converge this step's saddle, so the barrier is only an estimate, which may be too high or too low. Its own record lists doubts.", "rev-vdW-DF2": -0.76, "r²SCAN+rVV10": -1.07, "optB88-vdW": -1.0, "RPBE": 0.94}], "agreement": {"margin": 0.05, "all methods but RPBE": {"on_each_member's_sign": {"agree": 6, "disagree": 0}, "on_each_pair's_order": {"agree": 14, "disagree": 1}}, "all methods": {"on_each_member's_sign": {"agree": 2, "disagree": 3, "too_close_to_tell": 1}, "on_each_pair's_order": {"agree": 12, "disagree": 3}}, "r²SCAN+rVV10 against rev-vdW-DF2": {"on_each_member's_sign": {"agree": 6, "disagree": 0}, "on_each_pair's_order": {"agree": 14, "disagree": 0, "too_close_to_tell": 1}, "mean_difference": -0.502, "mean_absolute_difference_as_percent_of_the_mean_size": 22.1, "mean_absolute_difference_in_changes_between_members_as_percent_of_their_mean_size": 11.4}, "optB88-vdW against rev-vdW-DF2": {"on_each_member's_sign": {"agree": 6, "disagree": 0}, "on_each_pair's_order": {"agree": 14, "disagree": 0, "too_close_to_tell": 1}, "mean_difference": 0.06, "mean_absolute_difference_as_percent_of_the_mean_size": 6.3, "mean_absolute_difference_in_changes_between_members_as_percent_of_their_mean_size": 15.3}, "RPBE against rev-vdW-DF2": {"on_each_member's_sign": {"agree": 2, "disagree": 3, "too_close_to_tell": 1}, "on_each_pair's_order": {"agree": 12, "disagree": 2, "too_close_to_tell": 1}, "mean_difference": 2.72, "mean_absolute_difference_as_percent_of_the_mean_size": 119.7, "mean_absolute_difference_in_changes_between_members_as_percent_of_their_mean_size": 74.6}}}]}